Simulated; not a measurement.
{"formula": "KNa2NpO5", "space_group": "Immm", "property": "Bader charges", "method": {"name": "r²SCAN, with Bader's analysis of the density", "program": "our DFT code", "known_error": "In our tests on over 100 crystals, our DFT code's and VASP's mean charges of an element differed by 0.01 e in the median, and by about 0.3 e at most, in perchlorates, where our DFT code's match a calculation with all the electrons."}, "notes": ["Sites are numbered by element in the order of the structure's list, and are given only where an element's atoms differ by 0.05 e or more.", "A Bader charge is not an oxidation state: in a salt it's usually smaller, and in an alloy it also counts how the atoms share the space.", "Our own script averages the atoms' charges, and gives any maximum of the density on a bond between two like atoms of a non-metal or metalloid to those atoms.", "The values leave out spin–orbit coupling.", "The remaining notes are on the crystal's structure and ground state.", "Where empty 5f levels set the gap, that in r²SCAN can be far narrower than a hybrid functional's, and we haven't tested it against measurement.", "With spin–orbit coupling a gap in r²SCAN is usually too narrow, so it needn't be nearer the real one than the gap without."], "values": {"mean_charges_e": {"K": 0.87, "Na": 0.89, "Np": 2.88, "O": -1.11}, "charges_of_unlike_sites_e": {"O1": -1.2, "O2": -1.08}, "mean_basin_volumes_Å3": {"K": 20.6, "Na": 9.1, "Np": 13.0, "O": 17.5}}, "structure": {"cell": {"a": 4.331, "b": 5.94, "c": 10.871}, "sites": [["K", "2a", 0, 0, 0], ["Na", "4j", 0.5, 0, 0.2763], ["Np", "2c", 0.5, 0.5, 0], ["O", "2d", 0.5, 0, 0.5], ["O", "8l", 0, 0.2266, 0.3723]], "relaxed_in": "r²SCAN", "starting_structure": "a calculated one from the Alexandria database"}, "ground_state": {"method": "r²SCAN", "program": "our DFT code", "energy_above_hull_meV_per_atom": 39, "magnetic_order": "none"}, "run_times": {"this_property": ["Our DFT code, r²SCAN single point with Bader charges (9 atoms, 300 k-points): 9 s on 4 vCPUs (AMD EPYC)."]}}